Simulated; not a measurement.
{"formula": "Na3Cd2UO6", "space_group": "C2/m", "property": "magnetic ground state among collinear orders", "method": {"name": "r²SCAN+U (U = 1 eV on uranium)", "program": "dft", "known_error": "On oxides and halides of Ce and uranium we have tested it on only two measured magnets, which are too few to give its error."}, "notes": ["The moments are spins alone, and a site's is that within a sphere whose radius is about 0.4 of its atom's shortest bond.", "The values with spin–orbit coupling rest on a further run, with no atom moved and the spins started along c. All the others leave it out. A small change in an actinide's spin doesn't show that the coupling matters little.", "The moments on uranium are the spins alone, without the orbital moment, which opposes the spin and is usually as large or larger. The real moments on uranium, and their order, may be quite different, or they may vanish.", "In our tests on UO₂, CeO₂ and CeF₃, the gap in r²SCAN+U was about 1 to 3 eV too narrow (against the measured gaps in Chen and Kaltsoyannis, J. Phys. Chem. C 126, 11426, 2022; Lukens et al., Chemical Science, 2023; and Itoh et al., Journal of Luminescence, 2009).", "With spin–orbit coupling a gap in r²SCAN+U is usually too narrow, so it needn't be nearer the real one than the gap without."], "caution": "Some of these results are doubtful; see the notes after them.", "structure": {"cell": {"a": 5.765, "b": 9.976, "c": 5.862, "beta": 109.18}, "sites": [["Na", "2a", 0, 0, 0], ["Na", "4g", 0, 0.3248, 0], ["Cd", "4h", 0, 0.1666, 0.5], ["U", "2d", 0, 0.5, 0.5], ["O", "4i", 0.2651, 0, 0.7224], ["O", "8j", 0.2309, 0.3442, 0.7262]], "relaxed_in": "r²SCAN+U (U = 1 eV on uranium)", "starting_structure": "a calculated one from the Alexandria database"}, "values": {"magnetic_order": "ferromagnetic", "kind_of_order_is_decided_in_this_method": false, "net_moment_μB_per_formula_unit": 1.0, "magnetisation_T": 0.073, "site_moments_μB": {"U": 0.91}, "with_spin_orbit": {"sizes_of_spin_moments_μB": {"U": 0.85}, "net_spin_moment_μB_per_formula_unit": 0.95}, "without_it_on_the_same_k_points": {"sizes_of_spin_moments_μB": {"U": 0.91}, "net_spin_moment_μB_per_formula_unit": 1.0}, "list_of_orders": [{"order": "spins opposed in 2/3 of the U–U pairs at 5.76 Å, none at 5.86 Å and none at 6.74 Å", "energy_meV_per_magnetic_atom": 0.0}, {"order": "parallel spins", "energy_meV_per_magnetic_atom": 0}, {"order": "spins opposed in none of the U–U pairs at 5.76 Å, all at 5.86 Å and all at 6.74 Å", "energy_meV_per_magnetic_atom": 0.0}, {"order": "spins opposed in 2/3 of the U–U pairs at 5.76 Å, none at 5.86 Å and all at 6.74 Å", "energy_meV_per_magnetic_atom": 0.1}]}, "ground_state": {"method": "r²SCAN+U", "program": "dft", "energy_above_hull_meV_per_atom": 1}, "notes_on_the_results": {"notes": ["By their coarse meshes of k-points, the list's energies can be several meV off.", "The lowest orders that were compared lie within 1 meV per magnetic atom of each other, so in this method the crystal would order only below about 10 K, if at all, unless other pairs of spins couple more strongly.", "The magnetic order is undecided, since the lowest states are too close to rank with confidence. One of them has opposed spins and no net moment, and the values are for another.", "This is the lowest state found from seven collinear starts. The list's distances and energies, per U, are from rougher runs with fewer k-points, on the structure relaxed from parallel spins. With the full k-points, and relaxed only where that promised a gain, the best other state lies 0.1 meV per U higher. The list leaves out further states, from +0.1 up.", "The electrons with a U may settle in several states, and this is the lowest that a search found in this cell."]}}